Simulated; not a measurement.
{"formula": "Na2LiTlCl4", "space_group": "Cmcm", "property": "relaxed structure and formation energy", "method": {"name": "r²SCAN+rVV10", "program": "our DFT code"}, "notes": ["A learned potential took the relaxation's first steps, and DFT finished it. No distortion of lower symmetry was looked for, except any that an order of spins or orbitals brings, so the crystal may be unstable against one.", "The values with spin–orbit coupling rest on a further run, with no atom moved. All the others leave it out. In our tests on six compounds, our DFT code and VASP differed by 0.01 eV per atom on average in the coupling's effect on the formation energy.", "The hull is built from a list of measured and predicted phases of these elements, in the same method. Most of those were relaxed by a learned potential and then loosely by DFT, which in a few left the potential's cell as it was.", "Without spin–orbit coupling, which lowers free atoms of Tl, Pb, Bi and Po, the cohesive energy is too high.", "A label such as Cl1 counts that element's sites, in the structure's order.", "The formation energy is relative to bcc Na, bcc Li, hcp Tl and Cl₂ molecules.", "Our list of phases has no other structure of this formula, so none was compared.", "Without spin–orbit coupling, the gap in r²SCAN+rVV10 of a halide of Tl or Pb is typically about 10% too narrow.", "With spin–orbit coupling a gap in r²SCAN+rVV10 is usually too narrow, so it needn't be nearer the real one than the gap without."], "values": {"formation_energy_eV_per_atom": -1.882, "energy_above_hull_meV_per_atom": 27, "cohesive_energy_eV_per_atom": 3.32, "band_gap_eV": 4.67, "gap_is_direct": false, "least_direct_gap_eV": 4.99, "density_g_per_cm3": 3.52, "volume_Å3_per_atom": 23.52, "magnetic_order": "none", "formation_energy_with_spin_orbit_eV_per_atom": -1.858, "band_gap_with_spin_orbit_eV": 4.28, "least_direct_gap_with_spin_orbit_eV": 4.58, "dimensions_of_bonding": 3, "is_polar": false, "nearest_neighbours_Å": {"Li–Cl": 2.29, "Na–Cl": 2.72, "Tl–Cl": 3.22}, "neighbours": {"Na": "6 Cl at 2.72 to 2.87 Å [NaCl₆ octahedron, angles 82 to 100°]", "Li": "4 Cl (2 at 2.29 and 2 at 2.34 Å) [LiCl₄ tetrahedron, angles 106 to 118°]", "Tl": "8 Cl (4 at 3.22, 2 at 3.24 and 2 at 3.76 Å) and 3 Li (2 at 3.71 and 1 at 3.75 Å) [1 more Cl at 4.32 Å]", "Cl1": "4 Na at 2.75 Å and 2 Tl at 3.76 Å", "Cl2": "2 Li at 2.34 Å (118° apart), 2 Na at 2.87 Å and 2 Tl at 3.24 Å", "Cl3": "1 Li at 2.29 Å, 3 Na (1 at 2.72 and 2 at 2.85 Å) and 2 Tl at 3.22 Å"}, "shortest_distances_of_other_pairs_Å": {"Na–Li": 3.44, "Na–Na": 3.76}, "lowest_mixture_of_other_formulas": [{"formula": "NaCl", "space_group": "Fm-3m", "share_of_atoms": 0.5, "formation_energy_eV_per_atom": -2.147, "structure_is_from": "the Materials Project"}, {"formula": "LiCl", "space_group": "Fm-3m", "share_of_atoms": 0.25, "formation_energy_eV_per_atom": -2.126, "structure_is_from": "the Materials Project"}, {"formula": "TlCl", "space_group": "Pm-3m", "share_of_atoms": 0.25, "formation_energy_eV_per_atom": -1.214, "structure_is_from": "the Materials Project"}], "energy_above_that_mixture_meV_per_atom": 27}, "structure": {"cell": {"a": 4.008, "b": 13.733, "c": 13.674}, "sites": [["Na", "8f", 0, 0.3719, 0.048], ["Li", "4c", 0, 0.8411, 0.25], ["Tl", "4c", 0, 0.1141, 0.25], ["Cl", "4a", 0, 0, 0], ["Cl", "4c", 0, 0.429, 0.25], ["Cl", "8f", 0, 0.2594, 0.616]], "relaxed_in": "r²SCAN+rVV10", "before_relaxation": {"source": "a calculated one from the Alexandria database", "space_group": "Cmcm", "cell": {"a": 4.088, "b": 13.977, "c": 14.071}, "sites": [["Na", "8f", 0, 0.3727, 0.0467], ["Li", "4c", 0, 0.8422, 0.25], ["Tl", "4c", 0, 0.1155, 0.25], ["Cl", "4a", 0, 0, 0], ["Cl", "4c", 0, 0.4295, 0.25], ["Cl", "8f", 0, 0.2585, 0.6174]]}}, "notes_on_the_results": {"notes": ["Through its 6 Cl, Na shares edges with 5 Na, 2 Li and 5 Tl, and corners with 3 Na (Na–Cl–Na 148 to 180°), 1 Li and 2 Tl. Through its 4 Cl, Li shares edges with 4 Na and 3 Tl, and corners with 2 Na, 2 Li (Li–Cl–Li 118°) and 2 Tl. Through its 8 Cl, Tl shares faces with 2 Tl, edges with 10 Na and 3 Li, and corners with 4 Na, 2 Li and 2 Tl.", "No moments survive from a start with parallel spins.", "The band gap is indirect, from the zone-boundary point k = (0, 1, 0) to the zone-boundary point k = (0.5, 0.5, 0). The least direct gap lies at the zone-boundary point k = (0.5, 0.5, 0). Here k is in the reciprocal axes of the conventional cell."], "on_the_method": {"known_error": "On compounds with a large volume per atom in our tests, it missed measured formation enthalpies by 0.06 eV per atom and volumes by 1.7% on average. Its competing phases and elements may have used any of our builds. Put on one zero, their energies agreed within 0.13 meV per atom in nine of ten, but about one magnetic run in fifty ended in another state."}}, "run_times": {"relaxation_and_ground_state": ["The learned potential PET-MAD, first guess at the structure, which DFT may not use (16 atoms): 11 s on 4 vCPUs (AMD EPYC).", "Our DFT code, r²SCAN+rVV10 single point, 2 runs (16 atoms): 11 s (20 k-points) and 29 s (24 k-points, spin-polarised) on 4 vCPUs (Intel Xeon).", "Our DFT code, r²SCAN+rVV10 relaxation, 2 runs (16 atoms): 9 s (96 k-points, 2 steps) and 24 s (24 k-points, 7 steps) on 16 vCPUs (Intel Xeon).", "Our DFT code, r²SCAN+rVV10 single point with band energies, 2 runs (16 atoms, 24 k-points): 8 s (bands at 26 k-points) and 19 s (bands at 60 k-points) on 16 vCPUs (Intel Xeon).", "Our DFT code, r²SCAN+rVV10+SOC single point with band energies, 2 runs (16 atoms, 20 k-points): 15 s (bands at 11 k-points) and 19 s (with a search for the band edges over many further k-points) on 16 vCPUs (Intel Xeon).", "Together these used 28 vCPU-minutes."]}}